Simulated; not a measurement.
{"material": "amorphous SiO₂/largely crystalline HfO₂ with an oxide layer of 75% Ac and 25% Ce", "family": "dipole layers between amorphous silica and largely crystalline hafnia", "design": {"dopant": "Ac", "codopant": "Ce", "share": 25}, "added_cations_1e14_per_cm2": {"Ac": 5.44, "Ce": 1.81}, "method": "Learned potentials made this structure. NEP89 quenched the two films, and PET-MAD relaxed them, and then, with every mass set to 25 u, melted the middle of the stack at 5000 K, held it at 3200 K for 4.5 ps, cooled it to 1400 K in 9 ps and then to 100 K, and relaxed it. r²SCAN at 500 eV (PAW, Γ point, dipole correction) then relaxed it for up to 12 steps, towards 0.12 eV/Å. Atoms tagged 0 stayed where the potentials put them, and those tagged 2 moved as one body. The undoped stacks' and crystalline oxides' values were calculated beforehand in the DFT code, with the same PAW files. A threshold shift is the vacuum step of a blank, which is the same stack with a layer of HfO₂, less this stack's.", "check_against_measurements": "This method missed its check: for six elements, differences between mean shifts were 0.32 V off, where 0.25 was allowed and predicting no change gives 0.44. That supports a large change's direction, and not its size. The other quantities are unchecked. No measured shift was compared for Ac. No measured shift was compared for Ce.", "limits": "There is no silicon channel, gate metal or fixed charge, and the layer was put at the interface by hand. The potentials have no explicit long-range electrostatics. PET-MAD's energies favour large dipoles more than r²SCAN's do, so it probably exaggerates differences between layers. The slab's free faces can set its gap. The melt's height is fixed by an assumed volume for each oxide, which the added thickness mostly repeats.", "note": "This is one small glass. Its step scatters from glass to glass by 0.6 to 1.2 V, depending on the layer, so only the mean of many is a prediction. A state's shares are as the DFT code divides it among the atoms, and another division would give other shares.", "zero_of_the_shifts": "The blank only adds HfO₂ to HfO₂, which should shift nothing, yet its vacuum step lies 0.26 ± 0.05 V from that of the stack with no layer, for an unknown cause. So the zero of these shifts is unsure by about that much, and those from the blank were mostly more negative than the measured ones.", "threshold_shift_of_all_cells_V": {"mean": -0.518, "standard_error": 0.067, "cells": 126, "mean_from_the_stack_with_no_layer": -0.249}, "r2SCAN": {"vacuum_step_hafnia_less_silica_eV": -0.255, "slab_gap_eV": 1.808, "highest_filled_state_shares": {"O": 0.89, "Si": 0.0, "Hf": 0.03, "Ac": 0.01, "Ce": 0.07}, "lowest_empty_state_shares": {"O": 0.04, "Si": 0.0, "Hf": 0.0, "Ac": 0.0, "Ce": 0.96}, "threshold_shift_V": -1.362, "largest_force_left_eV_per_angstrom": 0.046, "dopants": {"Ac": {"effective_coordination_number": 5.4, "oxygen_bond_angstrom": 2.499, "share_of_its_oxygens_on_Si": 0.66, "share_of_its_oxygens_on_Hf": 0.41}, "Ce": {"effective_coordination_number": 4.46, "oxygen_bond_angstrom": 2.196, "share_of_its_oxygens_on_Si": 0.3, "share_of_its_oxygens_on_Hf": 0.6}}, "Si_O_Si_bridges": 39, "oxygens_on_one_Si": 18, "O_O_bonds": 0}, "structure_from_the_learned_potentials": {"cell_angstrom": [10.5, 10.5, 30.0], "elements": "O O O O Si O Si O O O O O Si O O Si Si Si O Si Si O O O Si O Si O O Si O O O Si O O O O O Si Si O O Si O O O O O Si Si O O O O O O Si Si O Si O O O Si Si O O Si O O Si O O Hf Hf O O O O O O O O O Hf Hf O Hf O Hf Hf Hf Hf O O Hf O Hf O O O O O O O O Hf Hf O Hf Hf Hf O O O Hf O O O O O O Hf O Hf O O O O O O Hf Hf O O O Hf O O O O Hf Hf Ac Ac O Ce O Ac O O O O O Ac Ac O O Ac O O O Ce O", "tags": "101100001101111010111001000011101101111100010001011101000000111001010010112112121122211212111222212212111212222211222221211211111212212111122212111111111111111111111", "positions_angstrom": [[4.034, 8.812, 9.428], [8.443, 6.073, 7.84], [5.661, 4.236, 11.039], [4.87, 9.691, 11.782], [9.724, 2.888, 8.321], [2.887, 0.908, 8.025], [4.263, 3.494, 6.993], [10.034, 6.24, 5.83], [0.81, 8.865, 10.174], [1.706, 1.069, 16.464], [4.219, 4.968, 6.326], [10.162, 6.576, 10.127], [3.388, 1.838, 9.249], [5.219, 6.689, 10.259], [2.06, 3.245, 12.853], [7.697, 0.242, 5.851], [1.898, 1.923, 11.96], [8.454, 5.959, 6.206], [8.286, 1.658, 12.006], [3.225, 4.917, 15.813], [6.318, 5.708, 10.943], [3.634, 6.554, 8.188], [2.22, 6.694, 6.024], [0.396, 1.394, 11.723], [1.938, 1.7, 6.939], [7.77, 4.581, 5.616], [6.352, 8.117, 6.11], [4.83, 7.526, 5.966], [7.747, 5.523, 10.187], [4.979, 9.836, 10.199], [6.702, 4.194, 14.064], [3.028, 2.708, 6.237], [8.899, 8.877, 9.052], [9.119, 5.674, 9.29], [8.655, 2.882, 7.133], [9.228, 2.12, 9.7], [6.47, 6.273, 12.455], [3.517, 5.746, 14.437], [2.45, 2.28, 10.443], [9.616, 2.338, 11.431], [7.491, 9.409, 8.494], [9.236, 10.458, 5.407], [0.541, 7.594, 7.924], [4.342, 0.342, 12.875], [6.641, 9.567, 5.378], [3.904, 3.24, 8.585], [10.012, 4.357, 8.956], [6.565, 9.866, 9.763], [6.643, 8.289, 7.693], [3.816, 7.202, 9.628], [7.085, 5.762, 13.897], [4.674, 0.257, 19.43], [7.672, 0.173, 7.485], [4.419, 10.22, 14.309], [0.144, 10.117, 7.692], [0.609, 8.67, 5.523], [5.844, 3.1, 6.822], [0.024, 8.908, 8.772], [0.727, 7.261, 6.324], [7.322, 1.73, 5.298], [0.942, 7.34, 10.852], [3.664, 5.836, 17.086], [2.48, 6.857, 10.46], [1.306, 0.767, 5.767], [0.179, 10.134, 6.062], [6.261, 10.173, 17.255], [0.671, 2.4, 7.74], [9.824, 3.844, 11.882], [3.73, 6.478, 6.59], [7.495, 7.1, 5.564], [4.61, 0.9, 9.801], [7.357, 3.101, 6.205], [8.403, 5.389, 17.152], [1.591, 1.9, 20.696], [7.43, 7.167, 24.274], [1.196, 3.857, 20.414], [5.122, 6.901, 19.538], [8.578, 1.917, 24.701], [7.683, 1.723, 20.533], [8.904, 3.669, 22.888], [7.301, 10.408, 18.581], [7.641, 9.095, 20.761], [3.328, 5.414, 24.699], [0.93, 3.664, 22.696], [0.891, 8.917, 24.654], [1.244, 10.446, 20.527], [8.817, 1.85, 18.755], [8.579, 8.915, 24.702], [6.49, 3.426, 20.551], [6.178, 3.669, 22.689], [3.88, 8.848, 19.414], [9.059, 9.047, 19.249], [1.122, 7.138, 20.446], [7.43, 3.667, 24.275], [3.334, 8.921, 24.698], [6.137, 8.919, 24.643], [4.77, 8.919, 23.168], [2.44, 3.818, 18.81], [10.021, 8.918, 23.179], [3.333, 1.918, 24.697], [2.625, 7.197, 18.899], [3.649, 3.667, 22.881], [10.154, 0.36, 19.216], [7.35, 5.33, 20.704], [2.405, 8.792, 20.904], [3.654, 7.168, 22.888], [5.092, 3.941, 19.231], [4.769, 1.919, 23.168], [7.433, 0.166, 24.275], [0.889, 1.919, 24.656], [10.021, 1.918, 23.18], [2.183, 3.666, 24.278], [6.247, 0.214, 20.597], [0.388, 8.192, 18.706], [8.902, 7.17, 22.883], [6.133, 5.418, 24.646], [2.183, 7.167, 24.279], [6.18, 7.166, 22.687], [0.932, 7.17, 22.695], [10.247, 5.504, 21.055], [3.653, 0.17, 22.881], [2.507, 5.489, 20.807], [9.186, 9.211, 17.18], [2.188, 0.167, 24.28], [6.383, 6.585, 15.108], [6.713, 7.297, 20.64], [10.006, 3.329, 19.436], [5.181, 1.978, 21.153], [5.151, 8.883, 21.064], [0.885, 5.422, 24.647], [6.842, 9.249, 16.049], [8.575, 5.42, 24.698], [4.767, 5.417, 23.17], [3.722, 5.398, 19.139], [6.137, 1.92, 24.642], [10.431, 7.121, 15.887], [0.421, 5.709, 18.757], [8.923, 5.19, 19.127], [7.6, 3.563, 18.797], [8.906, 0.167, 22.889], [0.932, 0.166, 22.699], [6.181, 0.167, 22.689], [1.36, 6.656, 17.207], [10.017, 5.421, 23.174], [0.317, 5.246, 13.67], [6.699, 2.155, 10.55], [5.223, 1.676, 12.529], [0.82, 9.905, 16.943], [5.721, 1.167, 16.891], [4.502, 8.168, 15.39], [0.804, 7.13, 12.404], [8.627, 1.99, 16.858], [8.637, 6.106, 14.067], [8.177, 7.201, 19.074], [10.293, 8.874, 21.024], [3.473, 1.81, 17.92], [6.84, 3.398, 16.433], [4.982, 9.123, 17.62], [2.79, 0.687, 12.485], [4.397, 3.879, 13.166], [2.273, 8.322, 16.402], [2.306, 10.227, 18.777], [1.597, 4.945, 15.96], [8.352, 7.392, 16.246], [4.058, 3.528, 15.777]]}, "structure_after_r2SCAN": {"cell_angstrom": [10.5, 10.5, 30.0], "elements": "O O O O Si O Si O O O O O Si O O Si Si Si O Si Si O O O Si O Si O O Si O O O Si O O O O O Si Si O O Si O O O O O Si Si O O O O O O Si Si O Si O O O Si Si O O Si O O Si O O Hf Hf O O O O O O O O O Hf Hf O Hf O Hf Hf Hf Hf O O Hf O Hf O O O O O O O O Hf Hf O Hf Hf Hf O O O Hf O O O O O O Hf O Hf O O O O O O Hf Hf O O O Hf O O O O Hf Hf Ac Ac O Ce O Ac O O O O O Ac Ac O O Ac O O O Ce O", "tags": "101100001101111010111001000011101101111100010001011101000000111001010010112112121122211212111222212212111212222211222221211211111212212111122212111111111111111111111", "positions_angstrom": [[4.063, 8.789, 9.414], [8.443, 6.073, 7.84], [5.65, 4.204, 11.078], [4.912, 9.661, 11.765], [9.724, 2.888, 8.321], [2.887, 0.908, 8.025], [4.263, 3.494, 6.993], [10.034, 6.24, 5.83], [0.808, 8.865, 10.169], [1.72, 1.068, 16.534], [4.219, 4.968, 6.326], [10.153, 6.59, 10.122], [3.419, 1.825, 9.255], [5.221, 6.659, 10.287], [2.126, 3.147, 12.914], [7.697, 0.242, 5.851], [1.957, 1.855, 11.979], [8.454, 5.959, 6.206], [8.399, 1.677, 12.089], [3.182, 4.907, 15.925], [6.316, 5.666, 10.979], [3.634, 6.554, 8.188], [2.22, 6.694, 6.024], [0.459, 1.356, 11.687], [1.938, 1.7, 6.939], [7.77, 4.581, 5.616], [6.352, 8.117, 6.11], [4.83, 7.526, 5.966], [7.734, 5.493, 10.182], [4.997, 9.819, 10.189], [6.792, 4.151, 14.099], [3.028, 2.708, 6.237], [8.9, 8.87, 9.028], [9.114, 5.666, 9.308], [8.655, 2.882, 7.133], [9.252, 2.113, 9.698], [6.518, 6.226, 12.49], [3.42, 5.723, 14.522], [2.524, 2.261, 10.473], [9.7, 2.337, 11.438], [7.491, 9.409, 8.494], [9.236, 10.458, 5.407], [0.541, 7.594, 7.924], [4.354, 0.259, 12.896], [6.641, 9.567, 5.378], [3.904, 3.24, 8.585], [10.012, 4.357, 8.956], [6.588, 9.847, 9.769], [6.643, 8.289, 7.693], [3.828, 7.183, 9.64], [7.152, 5.724, 13.939], [4.67, 0.262, 19.581], [7.672, 0.173, 7.485], [4.43, 10.11, 14.315], [0.144, 10.117, 7.692], [0.609, 8.67, 5.523], [5.844, 3.1, 6.822], [0.024, 8.908, 8.772], [0.727, 7.261, 6.324], [7.322, 1.73, 5.298], [0.94, 7.342, 10.861], [3.614, 5.869, 17.18], [2.473, 6.858, 10.442], [1.306, 0.767, 5.767], [0.179, 10.134, 6.062], [6.252, 10.15, 17.374], [0.671, 2.4, 7.74], [9.953, 3.845, 11.85], [3.73, 6.478, 6.59], [7.495, 7.1, 5.564], [4.648, 0.879, 9.768], [7.357, 3.101, 6.205], [8.414, 5.429, 17.28], [1.541, 1.926, 20.808], [7.442, 7.197, 24.397], [1.205, 3.896, 20.52], [5.126, 6.928, 19.658], [8.59, 1.947, 24.825], [7.688, 1.729, 20.638], [8.916, 3.699, 23.012], [7.288, 10.356, 18.7], [7.657, 9.11, 20.906], [3.34, 5.444, 24.822], [0.942, 3.694, 22.819], [0.903, 8.947, 24.778], [1.239, 10.467, 20.628], [8.849, 1.876, 18.881], [8.591, 8.945, 24.825], [6.5, 3.444, 20.666], [6.191, 3.699, 22.812], [3.874, 8.864, 19.534], [9.05, 9.045, 19.357], [1.126, 7.165, 20.565], [7.442, 3.697, 24.398], [3.346, 8.951, 24.821], [6.15, 8.949, 24.766], [4.782, 8.949, 23.292], [2.459, 3.844, 18.939], [10.034, 8.948, 23.303], [3.345, 1.948, 24.821], [2.617, 7.216, 19.018], [3.662, 3.697, 23.004], [10.153, 0.359, 19.32], [7.359, 5.345, 20.844], [2.412, 8.822, 21.03], [3.666, 7.198, 23.012], [5.107, 3.992, 19.367], [4.781, 1.949, 23.291], [7.445, 0.196, 24.398], [0.901, 1.949, 24.78], [10.033, 1.948, 23.304], [2.195, 3.696, 24.402], [6.261, 0.222, 20.718], [0.362, 8.167, 18.822], [8.914, 7.2, 23.007], [6.145, 5.448, 24.769], [2.195, 7.197, 24.402], [6.192, 7.196, 22.81], [0.944, 7.2, 22.818], [10.258, 5.54, 21.185], [3.665, 0.2, 23.005], [2.532, 5.52, 20.933], [9.19, 9.193, 17.28], [2.2, 0.197, 24.403], [6.423, 6.52, 15.159], [6.721, 7.315, 20.763], [10.001, 3.356, 19.582], [5.196, 2.001, 21.277], [5.159, 8.895, 21.19], [0.898, 5.452, 24.77], [6.825, 9.184, 16.187], [8.588, 5.45, 24.821], [4.779, 5.447, 23.294], [3.725, 5.426, 19.255], [6.149, 1.95, 24.765], [10.443, 7.11, 15.978], [0.435, 5.689, 18.893], [8.92, 5.208, 19.246], [7.607, 3.575, 18.911], [8.918, 0.197, 23.012], [0.944, 0.196, 22.822], [6.193, 0.197, 22.812], [1.347, 6.649, 17.332], [10.029, 5.451, 23.297], [0.418, 5.22, 13.717], [6.737, 2.105, 10.697], [5.204, 1.621, 12.586], [0.828, 9.919, 17.034], [5.77, 1.164, 17.017], [4.483, 8.094, 15.5], [0.827, 7.149, 12.412], [8.704, 2.014, 16.988], [8.696, 6.095, 14.114], [8.176, 7.206, 19.222], [10.302, 8.898, 21.139], [3.502, 1.813, 18.036], [6.898, 3.421, 16.524], [4.94, 9.151, 17.728], [2.806, 0.573, 12.464], [4.439, 3.857, 13.29], [2.242, 8.32, 16.524], [2.288, 10.235, 18.881], [1.562, 4.898, 16.102], [8.38, 7.409, 16.281], [4.083, 3.562, 15.898]]}, "run_times": ["melt and quench of 2 cells with the learned potential PET-MAD, 64 runs (165 atoms): 2,107 to 7,137 s each on 4 vCPUs (AMD EPYC, Intel Xeon).", "r²SCAN relaxation, 128 runs (165 atoms): 450 to 18,720 s each on 16 vCPUs (AMD EPYC, Intel Xeon).", "HSE06 single point, 4 runs (165 atoms): 809 to 3,202 s each on 16 vCPUs (AMD EPYC, Intel Xeon)."]}